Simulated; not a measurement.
{"formula": "Hf3ZnGa3", "space_group": "C2/m", "property": "electric field gradients and quadrupole couplings", "method": {"name": "r²SCAN", "program": "dft", "known_error": "In our tests on 74 crystals, 83 quadrupole couplings of various elements lay typically 10% from the measured ones, and within 25% four times in five, though small ones can be far off."}, "notes": ["The gradients are for atoms at rest. Vzz is the tensor's principal value of largest size. A coupling is the size of eQVzz/h, for the isotope's tabulated quadrupole moment Q (Stone, IAEA, INDC(NDS)-0833, 2021). A site's number counts its element's sites in the structure's order.", "Spin–orbit coupling is left out, which can move the gradients at and beside Hf. In our tests it moved some heavy elements' by next to nothing, and Bi's in Bi₂Se₃ by over half."], "caution": "Some of these results are doubtful; see the notes after them.", "structure": {"cell": {"a": 10.078, "b": 3.966, "c": 13.098, "beta": 109.01}, "sites": [["Hf", "4i", 0.0156, 0, 0.3722], ["Hf", "4i", 0.1071, 0, 0.9217], ["Hf", "4i", 0.2395, 0, 0.2235], ["Zn", "4i", 0.2667, 0, 0.6146], ["Ga", "4i", 0.3689, 0, 0.4557], ["Ga", "4i", 0.3844, 0, 0.9267], ["Ga", "4i", 0.4825, 0, 0.774]], "relaxed_in": "r²SCAN", "starting_structure": "a calculated one from the Alexandria database"}, "values": {"sites": {"Hf1": {"Vzz_1e21_V_per_m2": -11.4, "asymmetry": 0.24, "isotope": "177Hf", "quadrupole_coupling_size_MHz": 931, "highest_NQR_line_MHz": 198}, "Hf2": {"Vzz_1e21_V_per_m2": 6.48, "asymmetry": 0.36, "isotope": "177Hf", "quadrupole_coupling_size_MHz": 528, "highest_NQR_line_MHz": 112}, "Hf3": {"Vzz_1e21_V_per_m2": -9.35, "asymmetry": 0.88, "isotope": "177Hf", "quadrupole_coupling_size_MHz": 762, "highest_NQR_line_MHz": 150}, "Zn": {"Vzz_1e21_V_per_m2": 3.03, "asymmetry": 0.48, "isotope": "67Zn", "quadrupole_coupling_size_MHz": 8.95, "highest_NQR_line_MHz": 2.58}, "Ga1": {"Vzz_1e21_V_per_m2": 5.92, "asymmetry": 0.21, "Vzz_axis": "along a", "isotope": "69Ga", "quadrupole_coupling_size_MHz": 24.5, "highest_NQR_line_MHz": 12.3}, "Ga2": {"Vzz_1e21_V_per_m2": -2.41, "asymmetry": 0.83, "Vzz_axis": "along b", "isotope": "69Ga", "quadrupole_coupling_size_MHz": 9.96, "highest_NQR_line_MHz": 5.52}, "Ga3": {"Vzz_1e21_V_per_m2": -3.81, "asymmetry": 0.87, "Vzz_axis": "along b", "isotope": "69Ga", "quadrupole_coupling_size_MHz": 15.7, "highest_NQR_line_MHz": 8.8}}}, "ground_state": {"method": "r²SCAN", "program": "dft", "energy_above_hull_meV_per_atom": 16, "magnetic_order": "none"}, "notes_on_the_results": {"notes": ["By Löwdin's projections, Ga1's p orbital along the axis of Vzz holds 0.86 electrons, and the two across it 1.01 each on average; Ga2's p orbital along the axis of Vzz holds 0.92 electrons, and the two across it 0.84 each on average; Ga3's p orbital along the axis of Vzz holds 0.95 electrons, and the two across it 0.88 each on average. These counts move charge from anions to cations, so they compare only between sites with like neighbours, and to about 0.03 electron. In our tests an imbalance of under 0.2 electron followed the gradient poorly.", "At Hf1, Hf2, Hf3 and Zn, a coarser mesh of k-points may change the gradient by up to a quarter, or by 0.04 × 10²¹ V/m² where it is small.", "Where the asymmetry is near 1, Vzz's sign and axis say little."]}, "run_times": {"this_property": ["r²SCAN single point with electric field gradients, 2 runs (14 atoms): 27 s (800 k-points) and 40 s (441 k-points) on 16 vCPUs.", "r²SCAN single point (14 atoms, 441 k-points): 34 s on 16 vCPUs (AMD EPYC).", "Together these used 27 vCPU-minutes."]}}